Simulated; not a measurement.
{"formula": "K3DySi2O7", "space_group": "P6_3/mcm", "property": "refractive index and optical absorption", "method": {"name": "r²SCAN by independent particles, moved to HSE06's gap, without excitons, local fields, phonons or spin–orbit coupling", "program": "our DFT code", "known_error": "We have no test with 4f electrons held in the core, and in our tests on 54 other crystals with direct gaps over 1.2 eV, it missed the refractive index measured below the gap by 3% on average."}, "notes": ["The 4f electrons of Dy are held in the core, so every transition from or to them is missing, and the real crystal can absorb light below these onsets.", "The remaining notes are on the crystal's structure and ground state.", "Dy is calculated as trivalent, with its 4f electrons held in the core, so their moment and levels are left out. Its PAW file is pslibrary's, regenerated with an added f projector that was set by agreement with VASP.", "The gap in r²SCAN is usually too narrow, but the 4f levels that are left out, above all Pr's and Tb's, can really lie inside a wide gap, and make the real one narrower still."], "caution": "The crystal's structure or ground state is in some doubt; see the notes after the results.", "values": {"refractive_index_at_long_wavelengths": 1.61, "electronic_permittivity": 2.59, "refractive_index_at_589_nm": 1.62, "birefringence_at_long_wavelengths": 0.001, "birefringence_at_589_nm": 0.001, "abbe_number": 62, "onset_of_direct_absorption_at_1_per_μm_eV": 6.35, "onset_above_band_gap_eV": 1.03, "onset_of_direct_absorption_at_10_per_μm_eV": 7.22, "direct_absorption_at_589_nm_per_μm": 0, "efficiency_of_an_ideal_solar_cell_0.5_μm_thick_by_direct_absorption_percent": 0.0}, "structure": {"cell": {"a": 9.857, "c": 14.352}, "sites": [["K", "2b", 0, 0, 0], ["K", "4c", "1/3", "2/3", 0.25], ["K", "12k", 0.3319, 0, 0.0904], ["Dy", "2a", 0, 0, 0.25], ["Dy", "4d", "1/3", "2/3", 0], ["Si", "12k", 0.3416, 0, 0.6429], ["O", "6g", 0.5923, 0, 0.25], ["O", "12k", 0.1773, 0, 0.6476], ["O", "24l", 0.1554, 0.4773, 0.5918]], "relaxed_in": "r²SCAN", "starting_structure": "a measured one from the Crystallography Open Database"}, "ground_state": {"method": "r²SCAN", "program": "our DFT code", "energy_above_hull_meV_per_atom": 0, "magnetic_order_without_4f_moments": "none"}, "notes_on_the_results": {"notes": ["Every transition is moved up by 1.04 eV, which makes the least direct gap 5.32 eV, as in HSE06. That is also its band gap.", "The transition across r²SCAN's least direct gap, at Γ, is forbidden or nearly so: its Kane energy 2|p|²/m is under 0.01 eV. The first transition at that point whose mean Kane energy is 1 eV or more lies 1.23 eV higher.", "Direct absorption that is under 1 per μm, but can still matter in a thick piece, begins at the least direct gap of 5.32 eV.", "Some polarisation reaches 1 per μm at 6.09 eV, and at 6.56 eV all of them do, a spread of 0.47 eV. By axis, it is first reached at 6.56 eV across c and 6.09 eV along c.", "Up to 12 eV, the mean ε₂, smoothed by 0.1 eV, has a peak of 3.2 at 10.6 eV.", "The onsets share the error of HSE06's gap. In our tests on crystals other than halides to which it gave 4 to 6 eV, HSE06 missed 14 measured band gaps by 0.4 eV on average, nearly always too narrow, and 28 edges of absorption by as much, either way.", "The remaining notes are on the crystal's structure and ground state.", "Learned potentials relaxed some other structures of this formula and put them higher, and DFT didn't calculate them, so one may still be lower."]}, "run_times": {"this_property": ["Our DFT code, HSE06 single point with band energies (78 atoms, 2×2×2 k-mesh, bands at 2 k-points): 12 min on 32 vCPUs (Intel Xeon).", "Our DFT code, r²SCAN single point with independent-particle optics (78 atoms, 18 k-points, 542 bands, k·p interpolation between the k-points): 2.5 min on 16 vCPUs (Intel Xeon).", "Our DFT code, r²SCAN single point with independent-particle optics (78 atoms, 18 k-points, 1 k-point for the optics, 169 empty bands): 71 s on 16 vCPUs (Intel Xeon).", "Together these used 7.4 vCPU-hours."]}}